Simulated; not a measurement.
{"kind": "a ferroelectric domain wall's energy and its barrier to moving", "material": "BN", "phase": "wurtzite (P6₃mc), whose non-polar parent has flat hexagonal layers. That phase is assumed, and needn't be the stable one, nor switch in practice", "condition": "on its own relaxed lattice", "wall": "180° wall on (21-30), an IDB* with a kink every 2½ cells, whose step moves those kinks", "method": "Plane-wave PAW DFT at 0 K, with no applied field and no zero-point energy, in our DFT code, whose builds are named with the runs below. The main method is r²SCAN+rVV10, on whose forces the structures were relaxed. The periodic cell has 108 sites and two walls, and is 22 Å long. Its first two vectors are the single domain's, and its third was free. The two domains were joined at a plane and relaxed, from 3 starts. The learned potential PET-MAD then relaxed 15 shaken or shifted copies of one wall, and DFT tried 1 of the other forms that it found. The step is a climbing elastic band of 7 images, on which one wall moves by 0.83 Å to its next like place, everywhere at once. PET-MAD relaxed 4 starting paths, and DFT 2 of them, with steps that the potential proposed. All that was done again in r²SCAN and PBEsol, each from its own relaxed crystal. The values in LDA and HSE06 are single points on the main method's structures, stretched to each one's own lattice, which tend to agree better than separate relaxations would. Our DFT code's energies are on a 5×3×1 k-mesh through Γ, where the relaxations had it shifted, at a cutoff of 540 eV (510 in HSE06). Its search for lower electronic states was on for each of those points, which were closed shells, without spin. A real wall moves far more easily, by small nuclei and with the help of heat.", "numerical_checks": "In a few early wurtzites and PbTiO₃, VASP's wall energies and barriers on the same structures lay within 3% of these. In 19 walls a search three times as wide changed no energy by over 0.1%, and lowered no barrier by over 3.4 mJ/m² (7%). In short cells of 17 wurtzites and PbTiO₃ the RPA's wall energies lay 3 to 14% over r²SCAN's, and its barriers within 9%. In AgI, CuI and CuBr its energies were 25 to 290% higher, and its barriers up to 41%. In nine fluorites its energies lay within 3%, but for the Pbca wall's, which were about 10 mJ/m² (35 to 71%) lower, and its barriers were up to 54% higher. In longer cells GaN's values moved by under 1%, and the energy and barrier of PbTiO₃'s 90° wall by 1.5 and 11%.", "series": ["Domain walls in BN, on its own relaxed lattice, changing the wall", "The 180° wall on (21-30), an IDB* with a kink every 2½ cells, whose step moves those kinks, in bulk BN that is strained across its polar axis, changing the biaxial strain", "The 180° wall on (21-30), an IDB* with a kink every 2½ cells, whose step moves those kinks, in crystals of the wurtzite family on their own lattices, changing the crystal"], "lab_check": "No measured barrier or binding energy was found, nor any directly measured wall energy, so those are unchecked. The main method met five of six marks on walls' structure and gap, which were set beforehand. At GaN's (10-10) wall one domain's Ga layers lie 7.5 pm along c from the other's N layers, against a measured 8 ± 1 (7% less), and the wall expands by 4.7 pm, against 0 ± 4, which is the miss (1.7% of the planes' spacing; Labat et al., doi:10.1021/acsnano.5b03857). That plane is lower than (11-20), as is seen. The gap there is unchanged within 0.4%, where luminescence suggests a fall of 0.55% (arXiv:1607.04036). That met its mark only barely, so small changes of a gap shouldn't be trusted. In GaN with 31% Sc, the steps between facing columns are 2% larger for the metals, and 15% smaller for N, than those imaged in a film that its authors modelled at that share (arXiv:2312.08645).", "wall_energy_mJ_per_m2": {"r²SCAN+rVV10": 939.4, "r²SCAN": 912.8, "PBEsol": 928.2, "LDA": 983.3, "HSE06": 930.6}, "barrier_to_one_step_mJ_per_m2": {"r²SCAN+rVV10": 630.5, "r²SCAN": 629.6, "PBEsol": 618.1, "LDA": 646.8, "HSE06": 660.9}, "agreement": "The methods agree on the sign of the wall's energy, and span 7% of the largest value. The methods agree on the sign of the barrier, and span 6% of the largest value.", "frame": "The wall lies in the xy plane, with the domain A above it and B below, and a step moves it upwards, so that B grows. From the non-polar parent, A's cations are shifted against its anions towards +x, and B's towards −x, and at a 90° wall both towards +z as well. A row is a line of atoms along x.", "in_r²SCAN+rVV10": {"single_domain": {"lattice_Å": {"a": 2.542, "c": 4.205}, "change_of_polarisation_as_the_wall_passes_by_Berry_phases_µC_per_cm2": 426.3}, "expansion_across_the_wall_pm": 3, "offset_of_A's_cation_lattice_from_B's_along_x_and_y_pm": [67, 0], "rows_across_the_wall": {"columns": "element, height above the wall (Å), shift along x (Å) from the middle of its three anions in the basal plane and the two along c", "rows": ["B -5.3 -0.528", "B -4.7 -0.527", "B -4.4 -0.527", "B -3.9 -0.527", "B -3.6 -0.529", "B -3.1 -0.528", "B -2.8 -0.530", "B -2.2 -0.532", "B -1.9 -0.534", "B -1.4 -0.537", "B -1.1 -0.454", "B -0.6 -0.458", "B -0.3 -0.459", "B 0.3 0.459", "B 0.6 0.458", "B 1.1 0.454", "B 1.4 0.537", "B 1.9 0.534", "B 2.2 0.532", "B 2.8 0.530", "B 3.1 0.528", "B 3.6 0.529", "B 3.9 0.527", "B 4.4 0.528", "B 4.7 0.527", "B 5.3 0.528", "B 5.5 0.528"]}, "bonds_and_charges": {"about": "An ion's neighbours are the counter-ions within 1.27 times the mean of its three shortest bonds.", "in_a_domain": {"B": {"ions_by_number_of_neighbours": {"4": 2}, "shortest_mean_longest_bond_Å": [1.559, 1.563, 1.575], "least_and_most_Bader_charge": [2.26, 2.26]}, "N": {"least_and_most_Bader_charge": [-2.26, -2.26]}}, "within_2.9_Å_of_the_wall": {"B": {"ions_by_number_of_neighbours": {"4": 14}, "shortest_mean_longest_bond_Å": [1.525, 1.557, 1.575], "least_and_most_Bader_charge": [2.26, 2.28]}, "N": {"least_and_most_Bader_charge": [-2.28, -2.26]}}, "the_same_at_the_top_of_the_step": {"B": {"ions_by_number_of_neighbours": {"3": 1, "4": 13}, "shortest_mean_longest_bond_Å": [1.493, 1.552, 1.601], "least_and_most_Bader_charge": [2.26, 2.29]}, "N": {"least_and_most_Bader_charge": [-2.32, -2.22]}}}, "step": {"wall's_area_in_the_cell_Å2": 28.3, "images'_energies_meV": [0, 358, 928, 1113, 780, 1113, 916, 344, 0], "share_of_the_step's_dipole_by_formal_charges": [0.0, 0.1, 0.22, 0.31, 0.5, 0.69, 0.79, 0.9, 1.0], "furthest_move": "B, by 0.68 Å", "order": "The cell's 2 moving rows go one after another.", "field_that_would_tilt_every_image_below_the_start_to_first_order_MV_per_cm": 68.0}}, "in_r²SCAN": {"lattice_Å": {"a": 2.544, "c": 4.208}, "change_of_polarisation_as_the_wall_passes_by_Berry_phases_µC_per_cm2": 425.5}, "in_PBEsol": {"lattice_Å": {"a": 2.541, "c": 4.203}, "change_of_polarisation_as_the_wall_passes_by_Berry_phases_µC_per_cm2": 426.7}, "band_edges": {"about": "On the k-mesh, with the potentials lined up in the middles of the domains.", "r²SCAN+rVV10": {"gap_of_a_single_domain_eV": 5.743, "gap_of_the_cell_with_walls_eV": 5.775, "shifts_of_its_valence_and_conduction_edges_eV": [-0.01, 0.02]}, "HSE06": {"gap_of_a_single_domain_eV": 6.573, "gap_of_the_cell_with_walls_eV": 6.613, "shifts_of_its_valence_and_conduction_edges_eV": [-0.01, 0.03]}}, "structure_in_r²SCAN+rVV10": {"about": "The atoms within 5.5 Å of the plane where the domains were joined, in Å.", "cell": [[4.205, 0.0, 0.0], [0.0, 6.725, 0.0], [0.0, 2.405, 22.518]], "atoms": ["B 1.841 -0.481 -5.282", "N 0.266 -0.481 -5.282", "B -0.261 2.400 -4.727", "N 2.369 2.401 -4.727", "B 1.841 3.842 -4.450", "N 0.266 3.841 -4.450", "B -0.261 -0.001 -3.895", "N 2.368 0.000 -3.894", "B 1.840 1.441 -3.619", "N 0.266 1.441 -3.619", "B -0.261 4.322 -3.064", "N 2.368 4.321 -3.064", "B 1.840 5.762 -2.788", "N 0.265 5.762 -2.787", "B -0.262 1.920 -2.226", "N 2.374 1.923 -2.228", "B 1.839 3.359 -1.950", "N 0.271 3.357 -1.951", "B -0.265 6.250 -1.389", "N 2.377 6.247 -1.394", "B 1.840 0.948 -1.158", "N 0.270 0.948 -1.154", "B -0.264 3.873 -0.593", "N 2.377 3.867 -0.593", "B 1.839 5.268 -0.321", "N 0.275 5.274 -0.320", "B 0.411 1.457 0.323", "N 1.976 1.451 0.321", "B 2.514 2.852 0.594", "N -0.127 2.858 0.595", "B 0.410 5.777 1.160", "N 1.980 5.776 1.156", "B 2.515 0.475 1.391", "N -0.126 0.477 1.395", "B 0.411 3.366 1.951", "N 1.980 3.368 1.953", "B 2.512 4.805 2.227", "N -0.123 4.802 2.229", "B 0.410 0.963 2.789", "N 1.985 0.963 2.788", "B 2.511 2.402 3.066", "N -0.118 2.403 3.065", "B 0.410 5.284 3.621", "N 1.984 5.284 3.620", "B 2.511 6.726 3.896", "N -0.118 6.725 3.896", "B 0.409 2.883 4.451", "N 1.984 2.884 4.452", "B 2.512 4.325 4.729", "N -0.118 4.324 4.728", "B 0.410 7.206 5.283", "N 1.984 7.206 5.284"]}, "run_times": ["r²SCAN+rVV10 relaxation of the unit cell in our DFT code, with starts or steps proposed by the learned potential PET-MAD, and its Berry phases (4 atoms): 35 s on 8 vCPUs (AMD EPYC).", "r²SCAN+rVV10 relaxations and elastic bands of a clean wall in our DFT code, with starts or steps proposed by the learned potential PET-MAD (108 atoms): 708 s on 16 vCPUs (AMD EPYC).", "r²SCAN+rVV10 single points in our DFT code, with a search for lower electronic states (108 atoms): 53 s on 16 vCPUs (AMD EPYC).", "LDA relaxation of the unit cell in our DFT code, with starts or steps proposed by the learned potential PET-MAD, and its Berry phases (4 atoms): 23 s on 8 vCPUs (AMD EPYC).", "LDA single points in our DFT code, with a search for lower electronic states (108 atoms): 21 s on 16 vCPUs (AMD EPYC).", "HSE06 relaxation of the unit cell in our DFT code, with starts or steps proposed by the learned potential PET-MAD (4 atoms): 23 s on 8 vCPUs (AMD EPYC).", "HSE06 single points in our DFT code, with a search for lower electronic states (108 atoms): 23 s on one H200.", "r²SCAN relaxation of the unit cell in our DFT code, with starts or steps proposed by the learned potential PET-MAD, and its Berry phases (4 atoms): 27 s on 8 vCPUs (AMD EPYC).", "r²SCAN relaxations and elastic bands of a clean wall in our DFT code, with starts or steps proposed by the learned potential PET-MAD (108 atoms): 660 s on 16 vCPUs (AMD EPYC).", "r²SCAN single points in our DFT code, with a search for lower electronic states (108 atoms): 27 s on 16 vCPUs (AMD EPYC).", "PBEsol relaxation of the unit cell in our DFT code, with starts or steps proposed by the learned potential PET-MAD, and its Berry phases (4 atoms): 21 s on 8 vCPUs (AMD EPYC).", "PBEsol relaxations and elastic bands of a clean wall in our DFT code, with starts or steps proposed by the learned potential PET-MAD (108 atoms): 638 s on 16 vCPUs (AMD EPYC).", "PBEsol single points in our DFT code, with a search for lower electronic states (108 atoms): 34 s on 16 vCPUs (AMD EPYC)."]}